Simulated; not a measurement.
{"formula": "Y2Sc3", "space_group": "R-3m", "property": "plasma frequency and Fermi velocity", "method": {"name": "r²SCAN", "program": "The DFT code and BoltzTraP2 26.3.1", "known_error": "In our tests on 28 metals, its plasma frequencies missed the measured ones by 13% in the median and were mostly too high, most of all in the magnets Fe and FeSn, at 1.7 and 2.6 times the measured."}, "notes": ["BoltzTraP2 interpolated the bands from 484 irreducible k-points. The sums over the Fermi surface are at 300 K, without spin–orbit coupling. The plasma frequency is Drude's, unscreened. All electrons are taken to have one mean free path λ, which isn't calculated. Correlations that make electrons heavier are left out.", "These are the figures of the magnetic order that is given, and can change much with that order.", "The remaining notes are on the crystal's structure and ground state.", "r²SCAN can give a metal moments that are too large, or that the real one lacks, and can choose the wrong order."], "values": {"plasma_frequency_eV": 2.67, "rms_fermi_velocity_1e5_m_per_s": 2.73, "resistivity_times_mean_free_path_1e-16_ohm_m2": 20.2, "lowest_plasma_frequency_eV": 2.6, "highest_plasma_frequency_eV": 2.7, "resistivity_times_mean_free_path_along_best_axis_1e-16_ohm_m2": 19.3, "resistivity_times_mean_free_path_along_worst_axis_1e-16_ohm_m2": 22.1, "spin_polarisation_of_current_percent": 0}, "structure": {"cell": {"a": 3.432, "c": 42.138}, "sites": [["Y", "6c", 0, 0, 0.2028], ["Sc", "3a", 0, 0, 0], ["Sc", "6c", 0, 0, 0.3966]], "relaxed_in": "r²SCAN", "starting_structure": "a calculated one from the Alexandria database"}, "ground_state": {"method": "r²SCAN", "program": "dft", "energy_above_hull_meV_per_atom": 97, "magnetic_order": "ferromagnetic"}, "notes_on_the_results": {"notes": ["The plasma frequency is 2.70 eV in the ab plane and 2.60 along c, with a root mean square of 2.67.", "The resistivity times λ is 19.3 × 10⁻¹⁶ Ω m² in the ab plane and 22.1 along c, with a harmonic mean of 20.2.", "The mean plasma frequency is 1.89 eV for the majority spin and 1.88 eV for the minority spin, which add in squares. In these sums the two spins have 0.73 and 0.31 states per eV and atom, with root-mean-square velocities of 2.31 and 3.51 × 10⁵ m/s. With one relaxation time, the current's spin polarisation is 0%."]}, "run_times": {"this_property": ["r²SCAN single point with band energies, 5 runs (5 atoms, 784 k-points, spin-polarised): from 10 s (bands at 72 k-points) to 41 s (bands at 484 k-points) on 16 vCPUs, summing to 2.5 min.", "BoltzTraP2, band interpolation and Boltzmann transport, 3 runs (5 atoms, 14 bands): from 4 s (72 irreducible k-points) to 5 s (484 irreducible k-points) on 4 vCPUs (Intel Xeon), summing to 14 s.", "Together these used 40 vCPU-minutes."]}}